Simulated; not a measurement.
{"material": "amorphous SiO₂/largely crystalline HfO₂ with an oxide layer of 75% Pm and 25% Pb", "family": "dipole layers between amorphous silica and largely crystalline hafnia", "design": {"dopant": "Pm", "codopant": "Pb", "share": 25}, "added_cations_1e14_per_cm2": {"Pb": 1.81, "Pm": 5.44}, "method": "Learned potentials made this structure. NEP89 quenched the two films, and PET-MAD relaxed them, and then, with every mass set to 25 u, melted the middle of the stack at 5000 K, held it at 3200 K for 4.5 ps, cooled it to 1400 K in 9 ps and then to 100 K, and relaxed it. r²SCAN in our DFT code at 500 eV (PAW, Γ point, dipole correction) then relaxed it for up to 12 steps, towards 0.12 eV/Å. Atoms tagged 0 stayed where the potentials put them, and those tagged 2 moved as one body. The undoped stacks' and crystalline oxides' values were calculated beforehand in our DFT code, with the same PAW files. A threshold shift is the vacuum step of a blank, which is the same stack with a layer of HfO₂, less this stack's. The learned potential is poor for open 4f shells, so it melted La in place of Pm, and only the DFT relaxation tells the two apart. There Pm is trivalent, with its 4f electrons held in the core, so their levels are left out of the gap.", "check_against_measurements": "This method missed its check: for six elements, differences between mean shifts were 0.32 V off, where 0.25 was allowed and predicting no change gives 0.44. That supports a large change's direction, and not its size. The other quantities are unchecked. No measured shift was compared for Pb. No measured shift was compared for Pm.", "limits": "There is no silicon channel, gate metal or fixed charge, and the layer was put at the interface by hand. The potentials have no explicit long-range electrostatics. PET-MAD's energies favour large dipoles more than r²SCAN's do, so it probably exaggerates differences between layers. The slab's free faces can set its gap. The melt's height is fixed by an assumed volume for each oxide, which the added thickness mostly repeats.", "note": "This is one small glass. Its step scatters from glass to glass by 0.6 to 1.2 V, depending on the layer, so only the mean of many is a prediction. A state's shares are as our DFT code divides it among the atoms, and another division would give other shares.", "caution": "Some of these results are doubtful; see the notes after them.", "zero_of_the_shifts": "The blank only adds HfO₂ to HfO₂, which should shift nothing, yet its vacuum step lies 0.26 ± 0.05 V from that of the stack with no layer, for an unknown cause. So the zero of these shifts is unsure by about that much, and those from the blank were mostly more negative than the measured ones.", "threshold_shift_of_all_cells_V": {"mean": -0.621, "standard_error": 0.069, "cells": 128, "mean_from_the_stack_with_no_layer": -0.356}, "r2SCAN": {"vacuum_step_hafnia_less_silica_eV": -0.704, "slab_gap_eV": 3.874, "highest_filled_state_shares": {"Si": 0.0, "O": 0.94, "Hf": 0.05, "Pm": 0.0, "Pb": 0.01}, "lowest_empty_state_shares": {"Si": 0.0, "O": 0.43, "Hf": 0.06, "Pm": 0.05, "Pb": 0.46}, "threshold_shift_V": -0.147, "largest_force_left_eV_per_angstrom": 0.403, "dopants": {"Pb": {"effective_coordination_number": 3.77, "oxygen_bond_angstrom": 2.431, "share_of_its_oxygens_on_Si": 0.22, "share_of_its_oxygens_on_Hf": 0.78}, "Pm": {"effective_coordination_number": 5.93, "oxygen_bond_angstrom": 2.378, "share_of_its_oxygens_on_Si": 0.17, "share_of_its_oxygens_on_Hf": 0.83}}, "Si_O_Si_bridges": 46, "oxygens_on_one_Si": 4, "O_O_bonds": 0}, "structure_from_the_learned_potentials": {"cell_angstrom": [10.5, 10.5, 29.0], "elements": "Si O Si O O O O O O Si O O O O Si Si O Si O Si O O O O Si O Si Si O O Si O O Si Si Si O O O Si O Si O O O Si Si Si Si O O O O O O O O O O O Si Si O O Si O O Si O O O O O O O Hf Hf O O Hf O O O Hf O O Hf O Hf O O Hf O Hf O O Hf Hf O O Hf O O Hf O O O O Hf Hf Hf O O O O O Hf O Hf O O O O O O O O Hf Hf O O O Hf Hf Hf O O O O O O Hf Hf O O Pm Pm O Pb Pb O Pm Pm Pm O O O O O Pm O O O", "tags": "0001010000110101000111100111100111110110010100100001100100011101111000111121211111212121212121111122121121212222111221222221121112212212122212221111111111111111111", "positions_angstrom": [[9.522, 5.212, 6.264], [1.116, 10.161, 7.475], [8.882, 2.516, 6.258], [2.041, 9.908, 11.618], [2.77, 6.05, 5.432], [8.275, 3.311, 12.568], [8.828, 3.955, 5.48], [6.67, 3.954, 8.83], [2.35, 8.626, 5.55], [1.227, 9.735, 5.885], [0.448, 7.909, 12.352], [9.058, 6.14, 12.855], [7.623, 1.512, 5.99], [4.63, 8.089, 10.062], [9.323, 7.994, 6.204], [3.342, 4.417, 9.004], [2.025, 3.406, 5.169], [4.542, 7.228, 8.715], [2.175, 1.933, 7.22], [2.971, 0.572, 10.997], [8.696, 1.5, 10.386], [0.741, 1.841, 9.338], [2.377, 2.028, 11.41], [5.944, 7.46, 7.896], [6.15, 8.318, 6.516], [4.434, 0.567, 11.658], [9.402, 7.444, 11.984], [10.233, 8.158, 9.291], [2.872, 0.411, 9.366], [8.635, 5.38, 7.632], [1.447, 2.0, 5.763], [7.259, 9.792, 10.372], [6.134, 2.301, 10.823], [7.028, 9.464, 11.956], [8.949, 2.942, 11.162], [1.304, 2.832, 10.514], [1.71, 0.561, 5.042], [4.223, 3.099, 9.286], [5.34, 6.143, 12.046], [3.375, 7.465, 6.0], [9.518, 6.581, 5.422], [5.67, 1.518, 12.199], [7.717, 8.217, 6.096], [4.213, 5.736, 9.321], [3.365, 7.484, 7.626], [2.111, 4.739, 6.146], [1.731, 8.326, 11.429], [8.258, 4.146, 8.607], [6.875, 0.624, 7.157], [3.033, 4.495, 7.441], [9.944, 7.774, 7.71], [6.843, 0.43, 12.662], [0.076, 3.078, 11.553], [5.924, 9.937, 6.609], [8.842, 2.826, 7.855], [9.843, 9.708, 9.655], [4.935, 7.755, 5.545], [0.576, 4.932, 6.644], [10.242, 9.147, 5.516], [1.278, 8.005, 9.867], [8.468, 0.066, 9.607], [5.772, 2.682, 9.28], [5.98, 1.523, 8.149], [9.348, 7.257, 10.344], [4.68, 7.536, 11.616], [8.859, 4.169, 10.09], [8.35, 8.636, 12.42], [1.67, 0.915, 8.372], [10.326, 1.927, 5.886], [8.086, 10.448, 8.002], [1.982, 4.183, 9.9], [3.066, 7.572, 12.003], [4.907, 1.068, 20.361], [6.715, 9.088, 19.778], [1.426, 4.628, 23.953], [1.074, 9.882, 18.634], [8.431, 6.073, 22.423], [9.835, 9.117, 19.669], [5.113, 9.522, 16.193], [10.197, 7.119, 19.607], [8.32, 3.422, 19.337], [1.331, 0.984, 20.112], [6.674, 2.237, 21.947], [10.163, 2.343, 19.51], [1.42, 2.185, 23.891], [4.976, 7.626, 18.318], [3.175, 3.48, 23.53], [0.98, 5.656, 15.722], [6.676, 3.487, 23.534], [0.664, 8.047, 17.891], [4.929, 9.879, 23.95], [3.214, 2.393, 19.792], [10.173, 7.48, 21.932], [3.214, 7.149, 19.686], [8.448, 1.062, 20.322], [2.733, 6.039, 18.037], [8.203, 10.027, 18.852], [10.289, 0.917, 16.033], [6.679, 10.207, 22.137], [8.432, 9.885, 23.948], [6.639, 2.303, 19.822], [3.179, 4.951, 22.138], [2.825, 3.688, 16.655], [6.61, 7.124, 19.682], [10.176, 10.206, 22.126], [10.207, 3.219, 17.506], [3.174, 2.23, 21.942], [9.928, 5.754, 18.09], [4.929, 0.822, 22.428], [10.179, 8.734, 23.516], [1.427, 0.819, 22.415], [10.168, 2.234, 21.936], [1.485, 3.493, 19.388], [1.615, 0.15, 16.865], [8.416, 6.422, 20.278], [8.427, 2.192, 23.899], [4.929, 6.07, 22.426], [6.997, 5.949, 17.943], [3.18, 8.732, 23.52], [6.689, 7.485, 21.941], [3.183, 7.479, 21.937], [3.181, 10.203, 22.129], [4.923, 4.631, 23.958], [4.769, 6.393, 15.746], [2.781, 9.058, 19.388], [1.429, 7.437, 23.886], [4.946, 3.486, 19.535], [1.235, 4.645, 17.482], [8.334, 4.427, 17.418], [8.439, 7.441, 23.898], [6.678, 4.958, 22.144], [8.692, 4.984, 15.53], [8.427, 0.826, 22.421], [1.428, 6.065, 22.419], [6.087, 7.843, 16.398], [4.922, 2.188, 23.904], [6.637, 3.458, 16.803], [4.934, 7.438, 23.896], [8.428, 4.636, 23.955], [10.178, 4.952, 22.134], [4.915, 6.208, 20.337], [6.684, 8.735, 23.526], [10.174, 3.481, 23.526], [1.43, 9.879, 23.941], [7.312, 7.324, 14.952], [4.81, 10.064, 18.501], [10.107, 3.81, 14.122], [9.876, 0.739, 18.133], [6.756, 1.554, 15.397], [2.633, 7.278, 15.93], [8.862, 2.086, 15.234], [9.502, 7.49, 15.884], [4.846, 4.791, 17.492], [3.1, 1.635, 15.765], [7.831, 8.583, 17.424], [3.529, 1.486, 18.087], [9.828, 9.673, 15.416], [5.677, 8.647, 12.302], [5.364, 2.406, 13.509], [6.868, 5.478, 13.564], [1.428, 6.38, 20.299], [6.803, 0.973, 18.311], [1.067, 2.014, 14.918]]}, "structure_after_r2SCAN": {"cell_angstrom": [10.5, 10.5, 29.0], "elements": "Si O Si O O O O O O Si O O O O Si Si O Si O Si O O O O Si O Si Si O O Si O O Si Si Si O O O Si O Si O O O Si Si Si Si O O O O O O O O O O O Si Si O O Si O O Si O O O O O O O Hf Hf O O Hf O O O Hf O O Hf O Hf O O Hf O Hf O O Hf Hf O O Hf O O Hf O O O O Hf Hf Hf O O O O O Hf O Hf O O O O O O O O Hf Hf O O O Hf Hf Hf O O O O O O Hf Hf O O Pm Pm O Pb Pb O Pm Pm Pm O O O O O Pm O O O", "tags": "0001010000110101000111100111100111110110010100100001100100011101111000111121211111212121212121111122121121212222111221222221121112212212122212221111111111111111111", "positions_angstrom": [[9.522, 5.212, 6.264], [1.116, 10.161, 7.475], [8.882, 2.516, 6.258], [2.055, 9.819, 11.599], [2.77, 6.05, 5.432], [8.222, 3.206, 12.459], [8.828, 3.955, 5.48], [6.67, 3.954, 8.83], [2.35, 8.626, 5.55], [1.227, 9.735, 5.885], [0.503, 7.789, 12.284], [9.154, 6.014, 12.745], [7.623, 1.512, 5.99], [4.613, 8.1, 10.047], [9.323, 7.994, 6.204], [3.341, 4.414, 9.005], [2.025, 3.406, 5.169], [4.542, 7.228, 8.715], [2.175, 1.933, 7.22], [2.969, 0.468, 10.929], [8.697, 1.447, 10.333], [0.75, 1.83, 9.339], [2.418, 1.937, 11.371], [5.944, 7.46, 7.896], [6.15, 8.318, 6.516], [4.461, 0.372, 11.483], [9.452, 7.345, 11.916], [10.268, 8.121, 9.278], [2.866, 0.349, 9.312], [8.635, 5.38, 7.632], [1.447, 2.0, 5.763], [7.248, 9.724, 10.311], [6.093, 2.257, 10.811], [7.058, 9.361, 11.893], [8.967, 2.873, 11.09], [1.34, 2.789, 10.524], [1.71, 0.561, 5.042], [4.221, 3.094, 9.26], [5.408, 6.047, 11.868], [3.375, 7.465, 6.0], [9.518, 6.581, 5.422], [5.601, 1.365, 12.108], [7.717, 8.217, 6.096], [4.205, 5.737, 9.31], [3.365, 7.484, 7.626], [2.111, 4.739, 6.146], [1.777, 8.229, 11.385], [8.258, 4.146, 8.607], [6.875, 0.624, 7.157], [3.033, 4.495, 7.441], [9.944, 7.774, 7.71], [6.83, 0.343, 12.579], [0.082, 2.997, 11.541], [5.924, 9.937, 6.609], [8.842, 2.826, 7.855], [9.862, 9.663, 9.656], [4.935, 7.755, 5.545], [0.576, 4.932, 6.644], [10.242, 9.147, 5.516], [1.327, 7.962, 9.815], [8.477, 0.001, 9.591], [5.765, 2.677, 9.271], [5.98, 1.523, 8.149], [9.396, 7.171, 10.277], [4.734, 7.45, 11.565], [8.899, 4.138, 10.069], [8.416, 8.573, 12.287], [1.67, 0.915, 8.372], [10.326, 1.927, 5.886], [8.086, 10.448, 8.002], [2.001, 4.156, 9.93], [3.114, 7.476, 11.978], [5.045, 0.63, 19.592], [6.795, 8.734, 19.072], [1.517, 4.183, 23.205], [1.248, 9.462, 17.879], [8.522, 5.628, 21.675], [10.023, 8.746, 18.982], [5.437, 9.14, 15.614], [10.303, 6.769, 18.938], [8.529, 3.023, 18.918], [1.436, 0.527, 19.399], [6.765, 1.792, 21.199], [10.266, 1.87, 18.854], [1.51, 1.74, 23.143], [5.027, 7.276, 17.671], [3.266, 3.035, 22.782], [0.972, 5.094, 15.103], [6.767, 3.042, 22.786], [0.839, 7.612, 17.206], [5.02, 9.434, 23.202], [3.316, 1.901, 19.066], [10.264, 7.035, 21.184], [3.31, 6.794, 18.986], [8.542, 0.597, 19.564], [2.87, 5.655, 17.339], [8.357, 9.57, 18.153], [10.454, 0.277, 15.294], [6.77, 9.762, 21.389], [8.523, 9.44, 23.2], [6.709, 1.921, 18.945], [3.27, 4.506, 21.39], [2.992, 3.319, 16.143], [6.703, 6.78, 19.03], [10.266, 9.761, 21.378], [10.258, 2.9, 16.902], [3.265, 1.785, 21.194], [10.028, 5.419, 17.424], [5.02, 0.377, 21.68], [10.27, 8.289, 22.768], [1.518, 0.374, 21.667], [10.258, 1.789, 21.188], [1.584, 3.041, 18.735], [1.802, -0.349, 16.084], [8.509, 6.008, 19.54], [8.518, 1.747, 23.151], [5.02, 5.624, 21.678], [6.987, 5.581, 17.331], [3.271, 8.287, 22.772], [6.78, 7.04, 21.193], [3.273, 7.034, 21.189], [3.272, 9.758, 21.381], [5.014, 4.186, 23.21], [5.053, 5.849, 15.122], [2.939, 8.705, 18.692], [1.519, 6.992, 23.138], [4.918, 3.083, 18.937], [1.365, 4.224, 16.954], [8.427, 4.103, 17.103], [8.529, 6.996, 23.15], [6.769, 4.513, 21.396], [8.479, 4.469, 15.141], [8.518, 0.381, 21.673], [1.519, 5.62, 21.671], [6.263, 7.387, 15.854], [5.013, 1.742, 23.156], [6.727, 2.923, 16.988], [5.025, 6.993, 23.148], [8.519, 4.19, 23.207], [10.268, 4.507, 21.386], [4.995, 5.773, 19.581], [6.775, 8.29, 22.778], [10.265, 3.036, 22.778], [1.521, 9.434, 23.193], [7.485, 6.989, 14.428], [4.932, 9.633, 17.81], [10.092, 3.358, 13.982], [10.033, 0.293, 17.371], [6.812, 1.129, 15.203], [2.795, 6.676, 15.148], [8.937, 1.473, 14.788], [9.627, 6.911, 15.318], [4.93, 4.462, 17.045], [3.204, 1.354, 15.1], [8.059, 7.96, 16.911], [3.653, 0.984, 17.35], [9.982, 9.026, 14.757], [5.717, 8.549, 12.275], [5.062, 2.121, 13.419], [6.94, 5.16, 13.278], [1.524, 5.951, 19.552], [6.939, 0.432, 17.538], [1.146, 1.644, 14.318]]}, "notes_on_the_results": {"known_limit": "Where our DFT code holds a lanthanide's 4f shell in the core, it uses pslibrary's PAW files with an added f projector. That projector was set by agreement with VASP, so a repeat in VASP isn't wholly independent. "}, "run_times": ["melt and quench of 2 cells with the learned potential PET-MAD, 64 runs (163 atoms): 2,333 to 4,987 s each on 4 vCPUs (AMD EPYC, Intel Xeon).", "r²SCAN relaxation in our DFT code, 128 runs (163 atoms): 156 to 1,598 s each on 16 vCPUs (AMD EPYC, Intel Xeon).", "HSE06 single point in our DFT code, 4 runs (163 atoms): 1,265 to 1,348 s each on 16 vCPUs (AMD EPYC, Intel Xeon)."]}